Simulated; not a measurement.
{"formula": "Mg6TiO8", "space_group": "Fm-3m", "property": "point defect", "of": {"defect": "interstitial H"}, "method": {"name": "DD-RSH-CAM supercell at one k-point, with the atoms held where r²SCAN left them after a search in PBEsol, and corrected for its size", "program": "Our DFT code for the hybrid's energies, with VASP 6.6.1 for the search and the defect's orbitals, our DFT code for the band gap and the permittivities, and pydefect 0.10.1 for the correction", "known_error": "This sort of defect wasn't checked systematically, but donors' levels deeper than 0.1 eV were 0.4 eV from measured ones on average, and anion vacancies' 0.2 eV. Those checks against measurement, and any on this hybrid's levels in the notes, took its energies from VASP, and weren't repeated with our DFT code's, which are used here."}, "notes": ["Charges from +1 to −1 were calculated, in a supercell of 90 atoms whose images lie 10.3 Å apart. There, at one mean-value k-point, away from Γ, VASP relaxed eleven defect structures with PBEsol, and then, with r²SCAN, the best at each charge that the defect held. A relaxation stops, often at its first step in the second functional, once it is predicted to gain under 4 meV more in the first or 8 meV in the second, and that gain is counted. One that runs out of steps may have up to 50 meV left. The size correction (after Kumagai and Oba) uses a static permittivity of 11.9.", "Only its likeliest places were calculated, so a lower one may have been missed. Only the nearest neighbours are listed, so longer bonds may be left out.", "The remaining notes are on the crystal's structure and ground state.", "In a wide-gap oxide of Ti, V, Nb, Ta, Mo or W, the gap in r²SCAN is typically 0 to 15% below the measured edge of absorption, by our tests."], "structure": {"cell": {"a": 8.427}, "sites": [["Mg", "24d", 0, 0.25, 0.25], ["Ti", "4a", 0, 0, 0], ["O", "8c", 0.25, 0.25, 0.25], ["O", "24e", 0.2319, 0, 0]], "relaxed_in": "r²SCAN", "starting_structure": "a calculated one, made by putting other elements into a structure from the Materials Project or the Crystallography Open Database and relaxing it with the learned potential PET-OMat"}, "values": {"host_band_gap_eV": 7.76, "stable_charges": [1, 0], "transition_levels": [{"charges": "+1/0", "above_valence_band_eV": 5.32, "below_conduction_band_eV": 2.44}]}, "ground_state": {"method": "r²SCAN", "program": "our DFT code", "energy_above_hull_meV_per_atom": 32, "magnetic_order": "none"}, "notes_on_the_results": {"notes": ["VASP then ran DD-RSH-CAM on three of the defect's structures and on the perfect cell, with the atoms held. Those are the states that were stable in r²SCAN or might become so, and the hybrid hasn't tested any other charge. The valence-band top is the perfect cell's highest level, moved by r²SCAN's step from its k-point to the true top, and the gap of 7.8 eV is DD-RSH-CAM's by our DFT code. DD-RSH-CAM's share of exact exchange falls from 100% at short range to 30% at long range, which is the inverse of the crystal's electronic permittivity, and is half way between at 0.3 Å. Where a band edge is made of d levels whose shell isn't full, DD-RSH-CAM's gap can be far too wide: by 1 to 3 eV in the monoxides from MnO to NiO (Liu et al., 2020, J. Phys.: Condens. Matter 32, 015502). In our tests it is 0.7 eV too wide in TiO₂, whose shell is empty, and in LiCoO₂, whose cobalt has no moment, it is 6.5 eV where HSE06 gives 4.2. Our DFT code then ran each of VASP's DD-RSH-CAM supercells again, with its own PAW files, starting from VASP's spins, and sought no other spin. The hybrid's energies and forces, the potentials for its size corrections and the perfect cell's levels are all our DFT code's. VASP's runs give only the shapes and heights of the defect's orbitals, which decide whether a state counts, and the atoms' shares of the spin.", "As the Fermi level rises through the gap, the defect's charge goes from +1 to 0. (+1/0) lies 5.32 eV above the valence-band top and 2.44 eV below the conduction-band bottom. No negative state was found to be stable in the gap (though the crossing (0/−1) lies only 0.21 eV inside the conduction band).", "Counting from the valence-band top, the study from r²SCAN's energies, in HSE06's gap of 5.5 eV, has (+1/0) at 4.60 eV. That puts (+1/0) 0.87 eV below HSE06's conduction-band bottom.", "At a charge of +1, it has 1 O at 0.97 Å. At a charge of 0, with one unpaired electron and 93% of the atoms' spin on one Ti, it has 1 O at 0.98 Å."]}, "run_times": {"this_property": ["Our DFT code, r²SCAN DFPT permittivity and Born charges with their ground state (15 atoms, 4×4×4 k-mesh, further k-points of its own for the field's response): 9 s on 4 vCPUs (AMD EPYC).", "Our DFT code, RPA@r²SCAN dielectric matrix at one q-point with its ground state (15 atoms, 4 k-points, 1,343 empty bands, 150 eV screening cutoff): 11 s on 16 vCPUs (AMD EPYC).", "Our DFT code, DD-RSH-CAM single point (15 atoms, 4×4×4 k-mesh): 15 s on 16 vCPUs (AMD EPYC).", "Our DFT code, DD-RSH-CAM's screened stand-in single point with band energies (15 atoms, 4×4×4 k-mesh, bands at 1 k-point): 23 s on 16 vCPUs (AMD EPYC).", "Our DFT code, r²SCAN single point (15 atoms, 4×4×4 k-mesh): 7 s on 4 vCPUs (AMD EPYC).", "Our DFT code, HSE06 single point with band energies (15 atoms, 4×4×4 k-mesh, bands at 1 k-point): 16 s on 16 vCPUs (AMD EPYC).", "Our DFT code, r²SCAN single point with band energies (15 atoms, 5×5×5 k-mesh, bands at 4 k-points): 6 s on 4 vCPUs (AMD EPYC).", "Our DFT code, r²SCAN DFPT Γ-point phonons, permittivity and Born charges with their ground state (15 atoms, 4×4×4 k-mesh, further k-points of its own for the field's response): 20 s on 16 vCPUs (AMD EPYC).", "pydefect, finite-size charge corrections, 15 runs: 2 to 3 s each on 4 vCPUs, summing to 33 s.", "Our DFT code, DD-RSH-CAM single point of a supercell, 4 runs (1 k-point): from 8.4 min (91 atoms) to 36 min (91 atoms, spin-polarised) on 4 vCPUs (Intel Xeon), summing to 72 min.", "Its runs, timed or not, include those on the perfect crystal, and the semilocal search for the defect's structures."]}}